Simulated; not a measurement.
{"formula": "Ba4PtTi2O10", "space_group": "Cmce", "property": "electronic permittivity and Born charges", "method": {"name": "HSE06 perturbation theory, with the ions held, on the structure from r²SCAN", "program": "dft", "known_error": "In our tests of HSE06 on 19 crystals without moments, the electronic permittivity was typically 2% from the measured one, and at worst 35% too low."}, "notes": ["The indices and the reflectance, at normal incidence, hold well below the gap and above the vibrations, and the polarisability is by Clausius and Mossotti's relation. A single permittivity is a mean over directions, and the single index and the reflectance follow from the mean electronic permittivity. The principal indices are listed lowest first, and the birefringence is their spread.", "Tensors have x along a and y in the plane of a and b, and a Born tensor is that of the atom at its site's listed position, with a row for each direction of the field. An element's sites are numbered in the structure's order.", "The structure's stability wasn't tested in HSE06.", "The values leave out spin–orbit coupling.", "The remaining notes are on the crystal's structure and ground state.", "In our tests on compounds of Rh, Ir, Pd, Pt or Au with oxygen or a halogen, the gap in r²SCAN was typically 30 to 50% narrower than HSE06's, which may itself be too wide.", "With spin–orbit coupling a gap in r²SCAN is usually too narrow, so it needn't be nearer the real one than the gap without."], "caution": "The crystal's structure or ground state is in some doubt; see the notes after the results.", "structure": {"cell": {"a": 5.786, "b": 13.403, "c": 13.134}, "sites": [["Ba", "8f", 0, 0.0306, 0.3593], ["Ba", "8f", 0, 0.2346, 0.1049], ["Pt", "4a", 0, 0, 0], ["Ti", "8f", 0, 0.1368, 0.8444], ["O", "8e", 0.25, 0.3767, 0.25], ["O", "8f", 0, 0.0352, 0.151], ["O", "8f", 0, 0.2302, 0.351], ["O", "16g", 0.2251, 0.1095, 0.9615]], "relaxed_in": "r²SCAN", "starting_structure": "a calculated one from the Materials Project"}, "values": {"electronic_permittivity": 4.29, "refractive_index": 2.07, "principal_refractive_indices": [2.027, 2.082, 2.101], "birefringence": 0.074, "reflectance_below_the_gap": 0.122, "electronic_polarisability_Å3_per_formula_unit": 31.8, "electronic_permittivity_tensor": [[4.11, 0, 0], [0, 4.34, 0], [0, 0, 4.41]], "born_charges_e": [{"site": "Ba1", "mean": 2.89, "tensor": [[3.05, 0, 0], [0, 2.78, 0.07], [0, 0.11, 2.84]]}, {"site": "Ba2", "mean": 2.86, "tensor": [[2.71, 0, 0], [0, 3.42, 0.68], [0, 0.42, 2.46]]}, {"site": "Pt", "mean": 2.16, "tensor": [[1.55, 0, 0], [0, 2.46, -0.3], [0, -0.77, 2.47]]}, {"site": "Ti", "mean": 5.05, "tensor": [[5.0, 0, 0], [0, 4.56, -0.7], [0, -0.62, 5.6]]}, {"site": "O1", "mean": -2.87, "tensor": [[-3.89, 0, 1.92], [0, -1.36, 0], [1.87, 0, -3.37]]}, {"site": "O2", "mean": -2.24, "tensor": [[-1.55, 0, 0], [0, -2.19, -0.19], [0, -0.13, -2.99]]}, {"site": "O3", "mean": -2.41, "tensor": [[-1.71, 0, 0], [0, -4.01, 0.12], [0, 0.19, -1.53]]}, {"site": "O4", "mean": -2.17, "tensor": [[-2.2, -0.43, -0.01], [-0.47, -2.21, 0.31], [-0.04, 0.61, -2.12]]}]}, "ground_state": {"method": "r²SCAN", "program": "dft", "energy_above_hull_meV_per_atom": 0, "magnetic_order": "none"}, "notes_on_the_results": {"notes": ["The remaining notes are on the crystal's structure and ground state.", "The ground state's band edges weren't searched for again with spin–orbit coupling, so its gap with that may be too wide."]}, "run_times": {"this_property": ["HSE06 single point (34 atoms, 12 k-points): 33 s on 16 vCPUs (AMD EPYC).", "HSE06 DFPT permittivity and Born charges with their ground state (34 atoms, 12 k-points): 13 min on 32 vCPUs (AMD EPYC).", "Together these used 7.0 vCPU-hours."]}}